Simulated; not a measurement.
{"material": "Cu₃Au(111) on MgWO₄(010) (wolframite structure)", "family": "metal films on oxides and halides", "design": {"metal": "Cu3Au(111)", "substrate": "MgWO4(010)"}, "interface": "Cu₃Au(111) on MgWO₄(010) (wolframite structure)", "metal_structure": "L1₂", "model": "A clean film on a clean face, at 0 K. It is strained to a common cell with at least six of its atoms to a layer, and never to a smaller one or a multiple of that, even where the two lattices match, so it usually meets the face at many different sites. The work of adhesion is the work to part them, or twice the metal's surface energy if that is less. The contact angle follows from it by the Young–Dupré equation.", "method": "r²SCAN+rVV10 with PAW at 450 eV, in the DFT code. The learned potential PET-MAD searched for the face's reconstruction and the film's placing, and DFT relaxed the lowest that it found, with the ceramic's lower half held and the film's outer layers rigid. There is no dipole correction. Each material's crystal and surface energy, and an insulator's band edges, were calculated once beforehand, and aren't among this design's timed runs.", "check_against_measurements": {"summary": "The work of adhesion was compared with published wetting, mostly read at second hand (Harding 1970, Ogino 1973, Li 1992, Gladkikh 2015, and others). Nearly all is of liquid drops, whose works were divided by 0.78, the median ratio of the liquids' measured tensions to the calculated surface energies. On 46 pairs, changes were 0.73 J/m² off, against 0.84 for predicting none, but changes of substrate alone were no better than predicting none, and Fe, Co and Ni on silica came out about 1 J/m² too low. So the least change is supported only for a change of metal. A single contact angle, fitted to all pairs, does better, at 0.60. Pairs that reacted in the laboratory were left out, though some are allowed here, such as Ti on MgO. The angle was not scored, and the height and the barrier are unchecked. Three pairs that were found later, on Y₂O₃ and BaTiO₃, were missed by 0.4 to 0.6 J/m², and leave those figures nearly as they are. Only 16 of the listed crystals were compared, so the rest are unchecked, as are films of Sb, Bi and compounds.", "properties": {"work of adhesion": {"bar": "missed, with an error in a change of 0.73 J/m² where at most 0.45 was allowed, and 73% of signs right where 80% were needed", "least_change_taken_as_resolved": "0.8 J/m²"}}, "failed": {"a work of adhesion's change between two substrates": "an error in a change of 0.68 J/m², against a bar of 0.45 and 0.60 for predicting no change"}}, "warnings": ["There is no Hubbard U, and no spin unless the metal is a magnet, so electrons that pass to the oxide's cations are poorly described.", "The film is perfectly ordered, and none of its elements is let gather at a face. Its contact angle is only formal."], "work_of_adhesion_J_per_m2": 0.65, "work_to_part_J_per_m2": 0.65, "work_to_part_before_sides_relax_J_per_m2": 0.82, "work_to_part_by_PET_MAD_J_per_m2": 0.33, "given_back_as_sides_relax_J_per_m2": {"film": 0.07, "ceramic": 0.1}, "contact_angle_degrees": 127, "metal_surface_energy_J_per_m2": 1.63, "ceramic_surface_energy_mean_of_both_faces_J_per_m2": 0.84, "first_layer_above_highest_ceramic_atom_angstrom": 2.31, "first_layer_to_nearest_ceramic_atom": {"Au–O": {"least_angstrom": 2.54, "mean_angstrom": 2.9, "film_atoms": 2, "film_atoms_near_the_least": 1, "near_means_within_angstrom": 0.35}, "Au–Mg": {"least_angstrom": 2.99, "mean_angstrom": 3.27, "film_atoms": 2, "film_atoms_near_the_least": 1, "near_means_within_angstrom": 0.35}, "Au–W": {"least_angstrom": 3.81, "mean_angstrom": 3.99, "film_atoms": 2, "film_atoms_near_the_least": 1, "near_means_within_angstrom": 0.35}, "Cu–O": {"least_angstrom": 2.17, "mean_angstrom": 2.8, "film_atoms": 6, "film_atoms_near_the_least": 3, "near_means_within_angstrom": 0.35}, "Cu–Mg": {"least_angstrom": 3.11, "mean_angstrom": 3.26, "film_atoms": 6, "film_atoms_near_the_least": 6, "near_means_within_angstrom": 0.35}, "Cu–W": {"least_angstrom": 3.59, "mean_angstrom": 3.92, "film_atoms": 6, "film_atoms_near_the_least": 3, "near_means_within_angstrom": 0.35}}, "in_the_top_angstrom_of_a_cell_of_the_bare_face": "2 O and 1 Mg", "area_angstrom2": 45.8, "film_principal_strains": [0.026, -0.0657], "angle_as_laid_between_film_shortest_in_plane_bond_and_face_shortest_repeat_degrees": 27.6, "k_mesh": [5, 3, 1], "electron_barrier_with_HSE06_edges_eV": 1.06, "ceramic_HSE06_gap_on_its_mesh_eV": 4.88, "barrier_range_over_the_middle_atoms_eV": 0.14, "barrier_definition": "The bulk's HSE06 conduction edge, lined up on the electrostatic potential at the slab's middle atoms, less the slab's r²SCAN+rVV10 Fermi level. The range is the span of those atoms' line-ups. That span is between single sites of a thin, relaxed slab, and isn't the mean's error. In 173 test designs the innermost atoms alone moved the mean by at most about 0.25 eV.", "bulk_HSE06_and_r2SCAN_edges_seconds_on_16_CPUs": 31, "crystals": ["MgWO₄ is indexed in P2/c, with a = 4.668 Å, b = 5.663 Å, c = 4.911 Å, β = 90.5°, as DFT relaxed it. It started from the Crystallography Open Database's entry 9013903, which PET-MAD relaxed first.", "Cu₃Au is indexed in Pm-3m, with a = 3.716 Å, as DFT relaxed it. It started from the Crystallography Open Database's entry 9013496, which PET-MAD relaxed first."], "structure_relaxed_by_PET_MAD": {"cell_angstrom": [[-4.911, 0.0, 0.0], [0.076, -9.337, 0.0], [0.0, 0.0, 29.93]], "elements": ["O", "O", "O", "O", "Mg", "Mg", "W", "W", "O", "O", "O", "O", "O", "O", "O", "O", "W", "W", "Mg", "Mg", "O", "O", "O", "O", "O", "O", "O", "O", "Mg", "Mg", "W", "W", "O", "O", "O", "O", "O", "O", "O", "O", "W", "W", "Mg", "Mg", "O", "O", "O", "O", "Cu", "Cu", "Cu", "Cu", "Cu", "Cu", "Au", "Au", "Cu", "Cu", "Cu", "Cu", "Cu", "Cu", "Au", "Au", "Cu", "Cu", "Cu", "Cu", "Cu", "Cu", "Au", "Au", "Cu", "Cu", "Cu", "Cu", "Cu", "Cu", "Au", "Au"], "positions_angstrom": [[-2.065, -3.45, 5.506], [-2.027, -8.118, 5.506], [-0.328, -1.196, 5.5], [-0.29, -5.864, 5.5], [-3.632, -4.656, 6.029], [-3.593, -9.325, 6.029], [-1.197, -2.318, 6.571], [-1.159, -6.986, 6.571], [-4.599, -3.357, 7.076], [-4.56, -8.025, 7.076], [-2.712, -1.295, 7.076], [-2.674, -5.964, 7.076], [-0.282, -1.312, 8.261], [-0.244, -5.981, 8.261], [-2.131, -3.351, 8.265], [-2.093, -8.019, 8.265], [-3.661, -2.337, 8.715], [-3.622, -7.005, 8.715], [-1.189, -4.668, 9.537], [-1.228, 0.0, 9.537], [-2.931, -1.134, 9.818], [-2.893, -5.802, 9.818], [-4.396, -3.535, 9.818], [-4.358, -8.203, 9.818], [-1.943, -3.537, 11.229], [-1.899, -8.218, 11.214], [-0.472, -1.142, 11.222], [-0.435, -5.812, 11.202], [-3.652, -4.667, 11.439], [-3.683, -0.0, 11.444], [-1.216, -2.329, 12.319], [-1.182, -6.998, 12.298], [-4.583, -3.356, 12.785], [-4.548, -8.038, 12.771], [-2.759, -1.32, 12.769], [-2.728, -6.007, 12.718], [-0.301, -1.308, 13.985], [-0.276, -5.987, 13.947], [-2.131, -3.348, 13.997], [-2.111, -8.055, 13.978], [-3.676, -2.337, 14.406], [-3.644, -7.023, 14.375], [-1.178, -4.669, 15.098], [-1.228, -0.002, 15.135], [-2.892, -1.17, 15.54], [-2.813, -5.831, 15.4], [-4.472, -3.47, 15.563], [-4.472, -8.084, 15.591], [-6.733, -3.488, 18.016], [-4.399, -8.074, 17.703], [-5.538, -5.671, 18.01], [-3.056, -10.412, 17.661], [-4.328, -3.453, 17.748], [-6.872, -8.187, 18.113], [-3.07, -5.786, 17.946], [-5.517, -10.449, 17.917], [-4.289, -4.825, 20.066], [-6.576, -9.587, 20.185], [-2.995, -7.167, 20.156], [-5.528, -2.562, 20.122], [-6.757, -4.882, 20.154], [-4.096, -9.462, 19.914], [-5.438, -7.224, 20.092], [-3.088, -2.485, 20.021], [-6.693, -6.354, 22.285], [-4.199, -11.022, 22.285], [-3.029, -4.02, 22.285], [-5.446, -8.688, 22.285], [-4.237, -6.354, 22.285], [-6.654, -11.022, 22.285], [-5.484, -4.02, 22.285], [-2.991, -8.688, 22.285], [-6.718, -3.242, 24.43], [-4.225, -7.91, 24.43], [-5.471, -5.576, 24.43], [-2.978, -10.244, 24.43], [-4.263, -3.242, 24.43], [-6.68, -7.91, 24.43], [-3.016, -5.576, 24.43], [-5.433, -10.244, 24.43]]}, "structure_relaxed_by_DFT": {"cell_angstrom": [[-4.911, 0.0, 0.0], [0.076, -9.337, 0.0], [0.0, 0.0, 29.93]], "elements": ["O", "O", "O", "O", "Mg", "Mg", "W", "W", "O", "O", "O", "O", "O", "O", "O", "O", "W", "W", "Mg", "Mg", "O", "O", "O", "O", "O", "O", "O", "O", "Mg", "Mg", "W", "W", "O", "O", "O", "O", "O", "O", "O", "O", "W", "W", "Mg", "Mg", "O", "O", "O", "O", "Cu", "Cu", "Cu", "Cu", "Cu", "Cu", "Au", "Au", "Cu", "Cu", "Cu", "Cu", "Cu", "Cu", "Au", "Au", "Cu", "Cu", "Cu", "Cu", "Cu", "Cu", "Au", "Au", "Cu", "Cu", "Cu", "Cu", "Cu", "Cu", "Au", "Au"], "positions_angstrom": [[-2.065, -3.45, 5.506], [-2.027, -8.118, 5.506], [-0.328, -1.196, 5.5], [-0.29, -5.864, 5.5], [-3.632, -4.656, 6.029], [-3.593, -9.325, 6.029], [-1.197, -2.318, 6.571], [-1.159, -6.986, 6.571], [-4.599, -3.357, 7.076], [-4.56, -8.025, 7.076], [-2.712, -1.295, 7.076], [-2.674, -5.964, 7.076], [-0.282, -1.312, 8.261], [-0.244, -5.981, 8.261], [-2.131, -3.351, 8.265], [-2.093, -8.019, 8.265], [-3.661, -2.337, 8.715], [-3.622, -7.005, 8.715], [-1.189, -4.668, 9.537], [-1.228, 0.0, 9.537], [-2.931, -1.134, 9.818], [-2.893, -5.802, 9.818], [-4.396, -3.535, 9.818], [-4.358, -8.203, 9.818], [-1.94, -3.535, 11.208], [-1.896, -8.214, 11.196], [-0.472, -1.14, 11.203], [-0.432, -5.813, 11.186], [-3.649, -4.664, 11.473], [-3.68, -0.001, 11.476], [-1.211, -2.331, 12.312], [-1.173, -7.0, 12.296], [-4.579, -3.35, 12.756], [-4.538, -8.029, 12.746], [-2.756, -1.323, 12.742], [-2.718, -6.005, 12.701], [-0.298, -1.297, 13.964], [-0.265, -5.976, 13.93], [-2.12, -3.349, 13.971], [-2.096, -8.055, 13.956], [-3.667, -2.327, 14.399], [-3.633, -7.018, 14.369], [-1.164, -4.658, 15.114], [-1.216, 0.002, 15.163], [-2.886, -1.166, 15.519], [-2.799, -5.827, 15.386], [-4.456, -3.468, 15.534], [-4.45, -8.082, 15.571], [-6.718, -3.466, 17.988], [-4.335, -8.075, 17.738], [-5.519, -5.675, 17.996], [-3.041, -10.361, 17.703], [-4.315, -3.433, 17.781], [-6.804, -8.138, 18.04], [-3.055, -5.753, 17.914], [-5.502, -10.437, 17.893], [-4.284, -4.844, 20.063], [-6.637, -9.568, 20.125], [-3.014, -7.198, 20.086], [-5.527, -2.546, 20.094], [-6.755, -4.879, 20.121], [-4.166, -9.499, 19.977], [-5.458, -7.218, 20.077], [-3.084, -2.5, 20.007], [-6.705, -6.358, 22.25], [-4.211, -11.026, 22.25], [-3.041, -4.024, 22.25], [-5.458, -8.692, 22.25], [-4.25, -6.358, 22.25], [-6.667, -11.026, 22.25], [-5.496, -4.024, 22.25], [-3.003, -8.692, 22.25], [-6.73, -3.246, 24.395], [-4.237, -7.914, 24.395], [-5.484, -5.58, 24.395], [-2.99, -10.248, 24.395], [-4.275, -3.246, 24.395], [-6.692, -7.914, 24.395], [-3.028, -5.58, 24.395], [-5.445, -10.248, 24.395]]}, "run_times": ["search of a film's placings with PET-MAD (80 atoms): 48 s on 16 vCPUs (Intel Xeon).", "r²SCAN+rVV10 relaxation of a slab, 5 runs (32 to 80 atoms): 42 to 254 s each on 16 vCPUs (AMD EPYC, Intel Xeon).", "r²SCAN+rVV10 levels of a slab (80 atoms): 88 s on 16 vCPUs (AMD EPYC)."]}